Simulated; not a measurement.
{"series": "Loss of PF3 from Fe(PF3)ₙ as a neutral molecule, in the gas", "what_changes": "the number of ligands, n", "about": "These values are gathered from the members' own records, and the series may have further members that aren't given here. A pair of members is compared in the methods that have both. The methods disagree on it if two put it in opposite orders, each by more than any stated margin, and it's otherwise too close to tell if one is within that margin. Signs are counted likewise. A percentage is null where the mean size is within the margin. Agreement between methods doesn't show that they're right.", "quantities": [{"quantity": "the reaction's enthalpy at 298 K, in kJ/mol", "methods_and_checks": ["Single points, in Gaussian bases, on PBE0-D3(BJ) structures, with shared vibrational and spin–orbit terms. CCSD(T) is in a triple-zeta basis, with MP2's correction to quadruple zeta. A member may never have been made. The check that follows covers only the members that are marked as within it. On 25 measured binding enthalpies of neutral ligands (mostly CO on transition metals, and amines and ethers on group 13), ωB97M-V is off by a mean of 13 kJ/mol (12%), and misses the marks that were set beforehand."], "members": [{"member": "Fe(PF3)5", "note": "It's within the check. The reaction energy by ωB97M(2) lies 114 kJ/mol outside the range of ωB97M-V, PBE0-D3(BJ) and r²SCAN-D4. Either side may be wrong, as where one determinant describes a species badly.", "ωB97M-V": 153.0, "PBE0-D3(BJ)": 159.3, "r²SCAN-D4": 191.1, "ωB97M(2)": 305.6}, {"member": "Fe(PF3)4", "note": "It's within the check.", "ωB97M-V": 132.0, "PBE0-D3(BJ)": 146.6, "r²SCAN-D4": 165.4, "ωB97M(2)": 183.5}, {"member": "Fe(PF3)3", "note": "It's within the check. The DFT code warned of Fe(PF3)2 in CCSD(T) (failed full ci check, large singles), so that method's value is less sure.", "ωB97M-V": 143.9, "PBE0-D3(BJ)": 158.8, "r²SCAN-D4": 177.1, "ωB97M(2)": 187.9, "CCSD(T)": 168.6}], "agreement": {"margin": 4.0, "all methods": {"on_each_member's_sign": {"agree": 3, "disagree": 0}, "on_each_pair's_order": {"agree": 2, "disagree": 0, "too_close_to_tell": 1}}, "PBE0-D3(BJ) against ωB97M-V": {"on_each_member's_sign": {"agree": 3, "disagree": 0}, "on_each_pair's_order": {"agree": 2, "disagree": 0, "too_close_to_tell": 1}, "mean_difference": 11.9, "mean_absolute_difference_as_percent_of_the_mean_size": 8.3, "mean_absolute_difference_in_changes_between_members_as_percent_of_their_mean_size": 41.0}, "r²SCAN-D4 against ωB97M-V": {"on_each_member's_sign": {"agree": 3, "disagree": 0}, "on_each_pair's_order": {"agree": 3, "disagree": 0}, "mean_difference": 34.9, "mean_absolute_difference_as_percent_of_the_mean_size": 24.4, "mean_absolute_difference_in_changes_between_members_as_percent_of_their_mean_size": 23.3}, "ωB97M(2) against ωB97M-V": {"on_each_member's_sign": {"agree": 3, "disagree": 0}, "on_each_pair's_order": {"agree": 3, "disagree": 0}, "mean_difference": 82.7, "mean_absolute_difference_as_percent_of_the_mean_size": 57.8, "mean_absolute_difference_in_changes_between_members_as_percent_of_their_mean_size": 517.1}}}, {"quantity": "the length of the bond that breaks, in Å", "methods_and_checks": ["Relaxed in PBE0-D3(BJ), in the DFT code. On 33 measured gas-phase bond lengths, PBE0-D3(BJ) is off by a mean of 0.009 Å (0.5%), and passes the marks that were set beforehand."], "members": [{"member": "Fe(PF3)5", "PBE0-D3(BJ)": 2.086}, {"member": "Fe(PF3)4", "PBE0-D3(BJ)": 2.146}, {"member": "Fe(PF3)3", "PBE0-D3(BJ)": 2.117}]}]}